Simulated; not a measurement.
{"formula": "In2(N2H6)F8·2H2O", "space_group": "P-1", "property": "effective masses", "method": {"name": "r²SCAN+rVV10 without spin–orbit coupling or phonons, as the bare bands' conductivity masses, averaged over each edge's carriers at 300 K", "program": "The DFT code and BoltzTraP2 26.3.1", "known_error": "We have no test on bands as narrow as its holes', whose masses depend strongly on the functional, and whose real carriers often hop as small polarons, while in our tests the electrons' masses of 12 semiconductors were 8% off HSE06's."}, "notes": ["A carrier's mass is the harmonic mean over directions.", "The distance to the next band is the least at one k-point, among the states within 0.1 eV of the edge.", "Coordinates of k are in the reciprocal axes of the conventional cell.", "The remaining notes are on the crystal's structure and ground state.", "The gap in r²SCAN+rVV10 is typically 20 to 30% too narrow, by our tests."], "values": {"electron_mass_mₑ": 0.64, "electron_masses_by_direction_mₑ": {"at 24° from [11−1]": 0.55, "at 16° from [1−10]": 0.63, "at 7° from [111]": 0.79}, "electron_density_of_states_mass_mₑ": 0.64, "effective_density_of_conduction_states_at_300_K_per_cm3": 1.3e+19, "conduction_bottom_at": "Γ", "distance_to_the_next_conduction_band_eV": 2.38, "hole_mass_mₑ": 9.5, "hole_masses_by_direction_mₑ": {"at 12° from [111]": 6.1, "at 14° from [01−1]": 8.8, "at 26° from the normal to the bc plane": 26}, "hole_density_of_states_mass_mₑ": 11, "effective_density_of_valence_states_at_300_K_per_cm3": 9e+20, "valence_top_at": "near k = (0.19, 0.12, 0.18)", "distance_to_the_next_valence_band_eV": 0.02}, "structure": {"cell": {"a": 5.725, "b": 6.148, "c": 6.743, "alpha": 70.21, "beta": 89.8, "gamma": 81.11}, "sites": [["N", "2i", 0.0632, 0.0345, 0.0732], ["H", "2i", 0.0516, 0.9427, 0.8098], ["H", "2i", 0.0989, 0.3858, 0.2901], ["H", "2i", 0.119, 0.1916, 0.9877], ["H", "2i", 0.2055, 0.9044, 0.1429], ["H", "2i", 0.2301, 0.1325, 0.4439], ["In", "2i", 0.4379, 0.5861, 0.7226], ["O", "2i", 0.2432, 0.2668, 0.3117], ["F", "2i", 0.1391, 0.4264, 0.7783], ["F", "2i", 0.2166, 0.9173, 0.6334], ["F", "2i", 0.3744, 0.6794, 0.0072], ["F", "2i", 0.3869, 0.6918, 0.3829]], "relaxed_in": "r²SCAN+rVV10", "starting_structure": "a measured one from the Crystallography Open Database"}, "ground_state": {"method": "r²SCAN+rVV10", "program": "dft", "energy_above_hull_meV_per_atom": 38, "magnetic_order": "none"}, "run_times": {"this_property": ["r²SCAN+rVV10 single point with band energies, 6 runs (24 atoms, 48 k-points): from 7 s (bands at 1 k-point) to 21 s (bands at 320 k-points) on 16 vCPUs (AMD EPYC), summing to 75 s.", "BoltzTraP2, band interpolation and Boltzmann transport (24 atoms, 7 bands, 623 irreducible k-points): 13 s on 4 vCPUs (AMD EPYC).", "Together these used 21 vCPU-minutes."]}}